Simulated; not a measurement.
{"formula": "Zr3Co6Ga2", "space_group": "Im-3m", "property": "magnetic ground state among collinear orders", "method": {"name": "r²SCAN", "program": "dft", "known_error": "On metals of V to Ni other than oxides and halides in our tests, it told rightly whether a magnet has a net moment or is an antiferromagnet in 82 of 96, made strong magnets' net moments 14% too large on average, and gave moments to 13 of 22 that have no magnetic order. Its competing phases and elements may have used any of our builds. Put on one zero, their energies agreed within 0.13 meV per atom in nine of ten, but about one magnetic run in fifty ended in another state."}, "notes": ["The moments are spins alone, and a site's is that within a sphere whose radius is about 0.4 of its atom's shortest bond.", "Moments that are too large can reverse the polarisation's sign, as they do in iron.", "r²SCAN puts the magnetic metals Cr, Fe and Co too low in energy beside many of their compounds, so one that has been made can seem unstable, most of all where that element is among its competing phases.", "In our tests r²SCAN made most magnetic metals' net moments too large, a few by over half. A weak moment can be several times too large, and even a large one may not be real."], "caution": "Some of these results are doubtful; see the notes after them.", "values": {"magnetic_order": "ferromagnetic", "kind_of_order_is_decided_in_this_method": true, "net_moment_μB_per_formula_unit": 7.41, "magnetisation_T": 0.55, "site_moments_μB": {"Zr": -0.09, "Co": 1.37}, "spin_polarisation_at_fermi_level_percent": -10, "list_of_orders": [{"order": "parallel spins", "energy_meV_per_magnetic_atom": 0}, {"order": "spins opposed in 1/4 of the Co–Co pairs at 2.49 Å, 1/3 at 2.70 Å and half at 4.16 Å", "energy_meV_per_magnetic_atom": 26}, {"order": "spins opposed in 1/3 of the Co–Co pairs at 2.49 Å, half at 2.70 Å and 2/3 at 4.16 Å", "energy_meV_per_magnetic_atom": 37}, {"order": "spins opposed in 1/3 of the Co–Co pairs at 2.49 Å, half at 2.70 Å and 1/3 at 4.16 Å", "energy_meV_per_magnetic_atom": 38}, {"order": "spins opposed in all of the Co–Co pairs at 2.49 Å, none at 2.70 Å and none at 4.16 Å (0.9 μB on Co)", "energy_meV_per_magnetic_atom": 72}]}, "structure": {"cell": {"a": 8.584}, "sites": [["Zr", "12e", 0.2836, 0, 0], ["Co", "24h", 0, 0.3425, 0.3425], ["Ga", "8c", 0.25, 0.25, 0.25]], "relaxed_in": "r²SCAN", "starting_structure": "a calculated one from the Alexandria database"}, "ground_state": {"method": "r²SCAN", "program": "dft", "energy_above_hull_meV_per_atom": 55}, "notes_on_the_results": {"notes": ["By their coarse meshes of k-points, the list's energies can be several meV off.", "The polarisation is averaged over about 0.1 eV, and is negative since it favours the minority spin.", "This is the lowest state found from 11 collinear starts. The list's distances and energies, per Co, are from rougher runs with fewer k-points, on the structure relaxed from parallel spins. With the two compared states relaxed and with the full k-points, the best other state of short period (spins opposed in all of the pairs at 2.49 Å, none at 2.70 Å and none at 4.16 Å) lies 22 meV per Co higher. An order that turns over less often, as with two layers up and two down, or unevenly, as with one spin in four, lies closer to parallel spins, at +14.1 meV per Co with the full k-points, but isn't counted as the best other state. The list leaves out further states, from +44 up."]}}